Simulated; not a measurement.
{"formula": "CdS", "space_group": "Fm-3m", "property": "point defect", "of": {"defect": "F on S's site"}, "method": {"name": "DD-RSH-CAM supercell at one k-point, with the atoms held where r²SCAN left them after a search in PBEsol, and corrected for its size", "program": "VASP 6.6.1, with our DFT code for the band gap and the permittivities, and pydefect 0.10.1 for the correction", "known_error": "Seventeen donors' levels were 0.19 eV from measured ones on average, but the six deeper than 0.1 eV were 0.4 off and the worst 1.7."}, "notes": ["Charges from +1 to −1 were calculated, in a supercell of 54 atoms whose images lie 11.6 Å apart. There, at one mean-value k-point, away from Γ, VASP relaxed ten defect structures with PBEsol, and then, with r²SCAN, the best at each charge that the defect held. A relaxation stops, often at its first step in the second functional, once it is predicted to gain under 4 meV more in the first or 8 meV in the second, and that gain is counted. One that runs out of steps may have up to 50 meV left. The size correction (after Kumagai and Oba) uses a static permittivity of 29.", "Only the nearest neighbours are listed, so longer bonds may be left out.", "A shallow level's depth isn't the hybrid's own, since the model takes its mass and permittivity from the study in r²SCAN.", "The remaining notes are on the crystal's structure and ground state.", "A real form can lie above another if it is made at high pressure or temperature. DFT can also misrank two forms, as r²SCAN puts rutile above anatase, and hcp Co above bcc."], "caution": "Some of these results are doubtful; see the notes after them.", "structure": {"cell": {"a": 5.453}, "sites": [["Cd", "4a", 0, 0, 0], ["S", "4b", 0.5, 0.5, 0.5]], "relaxed_in": "r²SCAN", "starting_structure": "a calculated one from the Materials Project"}, "values": {"host_band_gap_eV": 1.57, "stable_charges": [1, 0], "transition_levels": [{"charges": "+1/0", "above_valence_band_eV": 1.57, "below_conduction_band_eV": 0.0, "kind": "shallow donor"}]}, "measured": ["Measured on CdS (P63mc): defect level below the conduction band 35.1 meV (for F, donor).", "Measured on CdS (P63mc): defect level below the conduction band 35.1 meV, or 0.0351 eV (for F, donor, S site).", "Measured on CdS (P63mc): defect level below the conduction band 35.1 meV (for F, donor, S site)."], "ground_state": {"method": "r²SCAN", "program": "our DFT code", "energy_above_hull_meV_per_atom": 80, "magnetic_order": "none"}, "notes_on_the_results": {"notes": ["VASP then ran DD-RSH-CAM on two of the defect's structures and on the perfect cell, with the atoms held. Those are the states that were stable in r²SCAN or might become so, and the hybrid hasn't tested any other charge. The valence-band top is the perfect cell's highest level, moved by r²SCAN's step from its k-point to the true top, and the gap of 1.6 eV is DD-RSH-CAM's by our DFT code. DD-RSH-CAM's share of exact exchange falls from 100% at short range to 13% at long range, which is the inverse of the crystal's electronic permittivity, and is half way between at 0.4 Å.", "As the Fermi level rises through the gap, the defect's charge goes from +1 to 0. (+1/0) is shallow: no deeper state of its electron was found, and a hydrogen-like model with a calculated band mass of 0.23 free-electron masses binds it by under 0.01 eV. No negative state was found to be stable in the gap.", "Counting from the valence-band top, the study from r²SCAN's energies, in HSE06's gap of 1.2 eV, has (+1/0) shallow, under 0.01 eV from the conduction-band bottom by a hydrogen-like model.", "At a charge of +1, it has 3 Cd at 2.43 Å, where S had 6 Cd at 2.73 Å (of which 3 Cd are now 3.11 Å away), and lies 0.4 Å off the site.", "In DD-RSH-CAM some of the charge is in a band at a charge of 0, so that state is left out.", "At a charge of −1 the extra electrons spread widely from each of the search's usual starting structures that settled in PBEsol, whose conduction band lies too low. So three distorted starting structures were relaxed again at a k-point where that band lies 0.35 eV higher. None gave a settled structure with those electrons localised in the gap. A DX centre isn't ruled out.", "These further numbers aren't settled. A state at a charge of 0 isn't counted, since some of the charge is in a band. If it is counted, then by DD-RSH-CAM's own states, at +1 and 0, (+1/0) lies 0.72 eV inside the conduction band. The energy of so spread an electron depends on the cell. At its one k-point, the perfect crystal's lowest empty level lies 0.97 eV above the conduction-band bottom, and the electron gains up to 0.23 eV by exchange with itself.", "The remaining notes are on the crystal's structure and ground state.", "The crystal lies 80 meV per atom above another structure of this formula, a measured one (COD 1011054) in space group P6_3mc.", "At its size, the gap in r²SCAN is typically 20 to 40% too narrow, by our tests, and can be under half the real one."]}, "run_times": {"this_property": ["Our DFT code, r²SCAN DFPT permittivity and Born charges with their ground state (2 atoms, 7×7×7 k-mesh, further k-points of its own for the field's response): 9 s on 4 vCPUs (AMD EPYC).", "Our DFT code, RPA@r²SCAN dielectric matrix at one q-point with its ground state (2 atoms, 2×2×2 k-mesh, 364 empty bands, 150 eV screening cutoff): 2 s on 4 vCPUs (AMD EPYC).", "Our DFT code, DD-RSH-CAM single point (2 atoms, 7×7×7 k-mesh): 8 s on 16 vCPUs (AMD EPYC).", "Our DFT code, DD-RSH-CAM's screened stand-in single point with band energies (2 atoms, 7×7×7 k-mesh, bands at 3 k-points): 16 s on 16 vCPUs (AMD EPYC).", "Our DFT code, r²SCAN single point (2 atoms, 6×6×6 k-mesh): 4 s on 4 vCPUs (Intel Xeon Platinum 8259CL).", "Our DFT code, HSE06 single point with band energies (2 atoms, 7×7×7 k-mesh, bands at 3 k-points): 32 s on 16 vCPUs (AMD EPYC).", "Our DFT code, r²SCAN single point with band energies (2 atoms, 432 k-points, bands at 4 k-points): 4 s on 4 vCPUs (AMD EPYC).", "Our DFT code, r²SCAN DFPT Γ-point phonons, permittivity and Born charges with their ground state (2 atoms, 7×7×7 k-mesh, further k-points of its own for the field's response): 11 s on 4 vCPUs (AMD EPYC).", "pydefect, finite-size charge corrections, 9 runs: 2 to 3 s each on 4 vCPUs (AMD EPYC), summing to 20 s.", "Its runs, timed or not, include those on the perfect crystal, and the semilocal search for the defect's structures."]}}